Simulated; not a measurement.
{"formula": "Sc4RhTe", "space_group": "Pnma", "property": "plasma frequency and Fermi velocity", "method": {"name": "r²SCAN", "program": "The DFT code and BoltzTraP2 26.3.1", "known_error": "In our tests on 28 metals, its plasma frequencies missed the measured ones by 13% in the median and were mostly too high, most of all in the magnets Fe and FeSn, at 1.7 and 2.6 times the measured."}, "notes": ["BoltzTraP2 interpolated the bands from 489 irreducible k-points. The sums over the Fermi surface are at 300 K, without spin–orbit coupling. The plasma frequency is Drude's, unscreened. All electrons are taken to have one mean free path λ, which isn't calculated. Correlations that make electrons heavier are left out."], "structure": {"cell": {"a": 7.586, "b": 3.793, "c": 18.004}, "sites": [["Sc", "4c", 0.0013, 0.25, 0.0671], ["Sc", "4c", 0.3566, 0.25, 0.1476], ["Sc", "4c", 0.3601, 0.25, 0.9503], ["Sc", "4c", 0.4566, 0.25, 0.7114], ["Rh", "4c", 0.2405, 0.25, 0.551], ["Te", "4c", 0.2388, 0.25, 0.31]], "relaxed_in": "r²SCAN", "starting_structure": "a calculated one from the Alexandria database"}, "values": {"plasma_frequency_eV": 1.68, "rms_fermi_velocity_1e5_m_per_s": 1.83, "resistivity_times_mean_free_path_1e-16_ohm_m2": 35.4, "lowest_plasma_frequency_eV": 1.03, "highest_plasma_frequency_eV": 2.51, "resistivity_times_mean_free_path_along_best_axis_1e-16_ohm_m2": 17.1, "resistivity_times_mean_free_path_along_worst_axis_1e-16_ohm_m2": 81.0}, "ground_state": {"method": "r²SCAN", "program": "dft", "energy_above_hull_meV_per_atom": 0, "magnetic_order": "none"}, "notes_on_the_results": {"notes": ["The plasma frequency is 2.51 eV along b, 1.07 along a and 1.03 along c, with a root mean square of 1.68. On their own k-mesh, these sums have 0.70 states per eV and atom at the Fermi level.", "The resistivity times λ is 17.1 × 10⁻¹⁶ Ω m² along b, 71.8 along a and 81.0 along c, with a harmonic mean of 35.4."]}, "run_times": {"this_property": ["r²SCAN single point with band energies, 7 runs (24 atoms, 108 k-points): from 20 s (bands at 40 k-points) to 87 s (bands at 320 k-points) on 16 vCPUs (AMD EPYC), summing to 6.5 min.", "BoltzTraP2, band interpolation and Boltzmann transport, 4 runs (24 atoms, 19 bands): from 4 s (40 irreducible k-points) to 5 s (215 irreducible k-points) on 4 vCPUs (AMD EPYC), summing to 17 s.", "Together these used 1.8 vCPU-hours."]}}